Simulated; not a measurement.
{"material": "amorphous Pr₀.₇La₀.₃O₀.₉₁N₀.₃₉ on GaN", "family": "amorphous insulators on GaN and silicon carbide", "design": {"channel": "GaN", "host": "Pr", "guest": "La", "share": 0.3, "nitrogen": 0.3}, "what": "one cell of amorphous Pr₀.₇La₀.₃O₀.₉₁N₀.₃₉", "formula": "La12Pr28N16O36", "method": "Quenched from the melt with the learned potential PET-MAD, which also gave the vibrations, and relaxed with its cell in r²SCAN (our DFT code). The gap with vibrations is from one snapshot, so its difference from the gap at rest is noisy. A gap is at Γ. It passes over one filled level for every 20 anions, and up to as many empty ones that are spread over fewer than ten atoms. The optical permittivity is from r²SCAN in VASP.", "check_against_measurements": {"summary": "Barriers for holes were compared with 18 photoemission values from three groups, mostly of simple oxides on GaN. A change of insulator within one group's values was 0.63 eV off, against 1.03 eV for predicting no change, but among the metal oxides alone it was hardly better than predicting no change. Barriers for electrons failed the same check (1.6 eV off, no better than no change), and oxynitrides, the interface's own dipole and the other properties are unchecked.", "properties": {"barrier for holes": {"bar": "missed, with an error in a change of 0.63 eV, where 0.5 was allowed and predicting no change gives 1.03", "least_change_taken_as_resolved": "0.65 eV"}}, "failed": {"barrier for electrons": "an error in a change of 1.63 eV, against a bar of 0.50 and 1.60 for predicting no change"}}, "known_limit": "Against 12 measured cases on GaN and SiC, ten of this method's conduction edges were within about 0.8 eV, as often high as low. MgO's was about 3 eV too low, and that of an oxide of Al and Ti 1.5 eV too high. So a change in the barrier for electrons between insulators was no better than predicting none. Where our DFT code holds a lanthanide's 4f shell in the core, it uses pslibrary's PAW files with an added f projector. That projector was set by agreement with VASP, so a repeat in VASP isn't wholly independent.", "caveats": ["The learned potential treated Pr as La. DFT has Pr with its 4f shell in the core, so the edges leave out any 4f levels.", "By our own rule, a cell is partly crystallised if its cations' strongest Bragg peak is over half a perfect crystal's. Glassy ones have 0.15 to 0.4 of it, and some lie between.", "The hybrid's gaps of these glasses can miss those of real films by about 2 eV either way. Silica's is 9.9 eV against a measured 8.9 (Afanas'ev and Stesmans, 2000), and MgO's barriers on GaN are 2.3 eV for holes and 0.1 for electrons, against a measured 1.2 and 2.8 (Supardan and colleagues, 2019)."], "quench_ps": 13.8, "partly_crystallised": false, "density_g_cm3": 5.865, "optical_permittivity_zz": 4.976, "gap_ev": {"r2scan": 1.737, "hse06": 2.373, "dielectric_dependent_pbe0": 2.768, "dielectric_dependent_pbe0_with_vibrations": 2.486}, "cations": {"La": {"anions_around": 5.5, "median_bond_angstrom": 2.442}, "Pr": {"anions_around": 5.464, "median_bond_angstrom": 2.43}}, "largest_force_left_ev_angstrom": 0.279, "structure_from_learned_potential": {"lattice_angstrom": [[12.41, 0.0, 0.0], [0.0, 12.41, 0.0], [0.0, 0.0, 12.41]], "sites_fractional": [["N", 0.7875, 0.6033, 0.4218], ["La", 0.8881, 0.446, 0.0876], ["O", 0.8078, 0.9792, 0.0672], ["O", 0.8195, 0.331, 0.2142], ["O", 0.3449, 0.4673, 0.0548], ["O", 0.1135, 0.8695, 0.5021], ["O", 0.45, 0.381, 0.4441], ["Pr", 0.6864, 0.6964, 0.0214], ["La", 0.5915, 0.2364, 0.5311], ["Pr", 0.4882, 0.7106, 0.751], ["N", 0.5467, 0.8217, 0.6121], ["N", 0.813, 0.8345, 0.6352], ["Pr", 0.1458, 0.2072, 0.2051], ["La", 0.5264, 0.4425, 0.8002], ["Pr", 0.2064, 0.8093, 0.8379], ["N", 0.0322, 0.554, 0.1774], ["O", 0.134, 0.179, 0.7659], ["Pr", 0.642, 0.9508, 0.713], ["O", 0.0678, 0.8103, 0.2788], ["Pr", 0.7203, 0.1988, 0.8026], ["Pr", 0.9961, 0.9586, 0.3679], ["O", 0.8923, 0.2359, 0.7166], ["O", 0.2804, 0.162, 0.0538], ["N", 0.1914, 0.3742, 0.5356], ["O", 0.1378, 0.6701, 0.7222], ["Pr", 0.4126, 0.1668, 0.757], ["N", 0.5564, 0.8031, 0.098], ["O", 0.0318, 0.2979, 0.0907], ["Pr", 0.2149, 0.7426, 0.3923], ["O", 0.0919, 0.6181, 0.4791], ["La", 0.3904, 0.6444, 0.0188], ["La", 0.1584, 0.4575, 0.0713], ["Pr", 0.0494, 0.2595, 0.586], ["N", 0.0627, 0.239, 0.3664], ["O", 0.7758, 0.5862, 0.1568], ["N", 0.8439, 0.8482, 0.3509], ["Pr", 0.0873, 0.438, 0.3715], ["O", 0.6404, 0.5721, 0.6674], ["La", 0.178, 0.0699, 0.9286], ["O", 0.1846, 0.6411, 0.9646], ["O", 0.5392, 0.6052, 0.3422], ["La", 0.9189, 0.9207, 0.927], ["O", 0.7073, 0.0969, 0.6098], ["N", 0.5921, 0.8964, 0.3662], ["Pr", 0.6746, 0.4685, 0.2904], ["O", 0.8033, 0.0225, 0.8188], ["Pr", 0.1357, 0.7395, 0.1219], ["O", 0.1164, 0.8852, 0.9863], ["O", 0.9474, 0.3864, 0.4942], ["O", 0.8636, 0.7229, 0.9205], ["O", 0.5631, 0.5949, 0.9203], ["Pr", 0.229, 0.542, 0.6058], ["Pr", 0.3096, 0.265, 0.4476], ["N", 0.5841, 0.2921, 0.707], ["O", 0.3476, 0.8688, 0.3858], ["O", 0.5511, 0.068, 0.8359], ["N", 0.388, 0.7875, 0.8896], ["Pr", 0.0047, 0.7508, 0.605], ["Pr", 0.8658, 0.1584, 0.0956], ["N", 0.711, 0.3605, 0.4442], ["N", 0.2383, 0.3636, 0.2474], ["Pr", 0.705, 0.7759, 0.4764], ["Pr", 0.7285, 0.9463, 0.2419], ["Pr", 0.8854, 0.0179, 0.652], ["N", 0.3046, 0.6811, 0.1948], ["La", 0.499, 0.9177, 0.9584], ["Pr", 0.4757, 0.7748, 0.2702], ["O", 0.5188, 0.3995, 0.1957], ["La", 0.9037, 0.6713, 0.2927], ["N", 0.4095, 0.1392, 0.5626], ["La", 0.8053, 0.4813, 0.5625], ["La", 0.8641, 0.2502, 0.3763], ["Pr", 0.5079, 0.5409, 0.5181], ["O", 0.333, 0.5984, 0.4583], ["Pr", 0.1699, 0.0024, 0.6359], ["O", 0.0134, 0.45, 0.9268], ["O", 0.4058, 0.5427, 0.6887], ["O", 0.8179, 0.2769, 0.9551], ["O", 0.9947, 0.1001, 0.969], ["O", 0.2907, 0.9993, 0.7968], ["Pr", 0.4626, 0.9522, 0.492], ["O", 0.0199, 0.0757, 0.5388], ["O", 0.4333, 0.3076, 0.8877], ["O", 0.9089, 0.6027, 0.7044], ["Pr", 0.4153, 0.3011, 0.0692], ["Pr", 0.9933, 0.2691, 0.8688], ["La", 0.3792, 0.4981, 0.2741], ["O", 0.6283, 0.8183, 0.8571], ["Pr", 0.0143, 0.6147, 0.8591], ["O", 0.8601, 0.0832, 0.2791], ["N", 0.0512, 0.9074, 0.7384], ["Pr", 0.7574, 0.6996, 0.7529]]}, "structure_after_r2scan": {"lattice_angstrom": [[12.202, -0.015, -0.611], [-0.015, 12.193, 0.108], [-0.611, 0.108, 12.234]], "sites_fractional": [["N", 0.8095, 0.5994, 0.4352], ["La", 0.8483, 0.4176, 0.0857], ["O", 0.8093, 0.9334, 0.0547], ["O", 0.7448, 0.3181, 0.1838], ["O", 0.3184, 0.4548, 0.9963], ["O", 0.0739, 0.8539, 0.5118], ["O", 0.4581, 0.3651, 0.4214], ["Pr", 0.7389, 0.7322, 0.0559], ["La", 0.5972, 0.2433, 0.5017], ["Pr", 0.4321, 0.7324, 0.6856], ["N", 0.3193, 0.8541, 0.5674], ["N", 0.7895, 0.8478, 0.6278], ["Pr", 0.1488, 0.201, 0.1989], ["La", 0.5635, 0.4582, 0.8147], ["Pr", 0.1938, 0.7666, 0.8661], ["N", 0.1293, 0.5911, 0.2495], ["O", 0.1304, 0.1793, 0.7934], ["Pr", 0.5993, 0.9773, 0.6193], ["O", 0.0658, 0.821, 0.2864], ["Pr", 0.7241, 0.2108, 0.7784], ["Pr", 0.0164, 0.978, 0.3662], ["O", 0.9075, 0.3069, 0.7159], ["O", 0.2837, 0.1848, 0.0701], ["N", 0.2033, 0.3499, 0.56], ["O", 0.1109, 0.6238, 0.7509], ["Pr", 0.4236, 0.177, 0.7469], ["N", 0.576, 0.8183, 0.0973], ["O", 0.9826, 0.3383, 0.2225], ["Pr", 0.204, 0.7396, 0.4327], ["O", 0.0838, 0.6049, 0.5063], ["La", 0.4417, 0.6122, 0.0121], ["La", 0.1634, 0.4895, 0.0941], ["Pr", 0.0545, 0.2482, 0.613], ["N", 0.193, 0.0926, 0.355], ["O", 0.8007, 0.5843, 0.1727], ["N", 0.8156, 0.83, 0.3336], ["Pr", 0.0945, 0.4441, 0.3719], ["O", 0.6035, 0.6499, 0.6288], ["La", 0.2074, 0.0689, 0.94], ["O", 0.1156, 0.655, 0.9942], ["O", 0.5444, 0.6166, 0.3683], ["La", 0.9559, 0.9114, 0.9314], ["O", 0.7281, 0.113, 0.6115], ["N", 0.5655, 0.915, 0.3931], ["Pr", 0.6712, 0.4944, 0.2914], ["O", 0.8762, 0.0723, 0.8375], ["Pr", 0.1812, 0.7658, 0.1577], ["O", 0.1469, 0.8962, 0.0024], ["O", 0.9574, 0.3552, 0.4757], ["O", 0.8703, 0.7386, 0.9168], ["O", 0.6529, 0.6053, 0.9247], ["Pr", 0.227, 0.5199, 0.6341], ["Pr", 0.305, 0.2511, 0.4459], ["N", 0.6159, 0.3536, 0.6674], ["O", 0.3101, 0.8355, 0.3033], ["O", 0.5802, 0.0797, 0.7874], ["N", 0.3864, 0.759, 0.8664], ["Pr", 0.9849, 0.7268, 0.6192], ["Pr", 0.8423, 0.1172, 0.0744], ["N", 0.7172, 0.3615, 0.4253], ["N", 0.2375, 0.3568, 0.2749], ["Pr", 0.6987, 0.7513, 0.4668], ["Pr", 0.7042, 0.9486, 0.2497], ["Pr", 0.8932, 0.0048, 0.6587], ["N", 0.3484, 0.6576, 0.1486], ["La", 0.4976, 0.9094, 0.911], ["Pr", 0.4787, 0.7738, 0.256], ["O", 0.5035, 0.4605, 0.1649], ["La", 0.9265, 0.6767, 0.3129], ["N", 0.439, 0.1238, 0.5599], ["La", 0.825, 0.4532, 0.5686], ["La", 0.8508, 0.2607, 0.341], ["Pr", 0.5062, 0.5114, 0.5373], ["O", 0.3275, 0.5851, 0.4881], ["Pr", 0.18, 0.9658, 0.6362], ["O", 0.0061, 0.4255, 0.9739], ["O", 0.4155, 0.5311, 0.7092], ["O", 0.809, 0.2716, 0.9526], ["O", 0.0215, 0.1223, 0.0376], ["O", 0.3425, 0.0258, 0.8299], ["Pr", 0.3727, 0.9749, 0.4207], ["O", 0.0204, 0.0757, 0.5432], ["O", 0.4963, 0.3003, 0.892], ["O", 0.8628, 0.6, 0.7079], ["Pr", 0.4238, 0.316, 0.0593], ["Pr", 0.9894, 0.2554, 0.8847], ["La", 0.3661, 0.5093, 0.2883], ["O", 0.5747, 0.8468, 0.7593], ["Pr", 0.9771, 0.5852, 0.8691], ["O", 0.8595, 0.0809, 0.2649], ["N", 0.0574, 0.8813, 0.7546], ["Pr", 0.7292, 0.7229, 0.7608]]}, "run_times": ["r²SCAN and HSE06 on the channel's crystal in our DFT code (4 atoms): 11 s on 16 vCPUs (Intel Xeon).", "melt, quench and vibrations of the glass with PET-MAD, 6 runs (92 atoms): 854 to 1,510 s each on 4 vCPUs (AMD EPYC, Intel Xeon).", "r²SCAN relaxation of the glass in our DFT code, 6 runs (92 atoms): 516 to 866 s each on 16 vCPUs (AMD EPYC, Intel Xeon).", "levels of the glass in our DFT code, once with HSE06 and twice with dielectric-dependent PBE0, 6 runs (92 atoms): 494 to 630 s each on 16 vCPUs (Intel Xeon).", "melt and quench of the insulator on the channel with PET-MAD, 10 runs (275 atoms): 688 to 1,567 s each on 16 vCPUs (AMD EPYC, Intel Xeon).", "r²SCAN relaxation of the stack in our DFT code, 10 runs (365 atoms): 787 to 1,278 s each on 16 vCPUs (AMD EPYC, Intel Xeon)."]}